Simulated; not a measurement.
{"formula": "Ca4Pd2Ag", "space_group": "Cm", "property": "relaxed structure and formation energy", "method": {"name": "r²SCAN", "program": "dft", "known_error": "On alloys and other crystals with few anions or none in our tests, it missed measured formation enthalpies by 0.05 eV per atom and volumes by 1.5% on average. Its competing phases and elements may have used any of our builds. Put on one zero, their energies agreed within 0.13 meV per atom in nine of ten, but about one magnetic run in fifty ended in another state."}, "notes": ["A learned potential took the relaxation's first steps, and DFT finished it. No distortion of lower symmetry was looked for, except any that an order of spins or orbitals brings, so the crystal may be unstable against one.", "The hull is built from a list of measured and predicted phases of these elements, in the same method. Most of those were relaxed by a learned potential and then loosely by DFT, which in a few left the potential's cell as it was.", "In our tests the cohesive energies of 22 transition metals missed by 0.4 eV per atom on average, and a compound carries its elements' errors in proportion.", "The states at the Fermi level are averaged over about 0.1 eV.", "A label such as Ca1 counts that element's sites, in the structure's order.", "The formation energy is relative to fcc Ca, fcc Pd (ferromagnetic in r²SCAN, unlike the real metal; the moments lower that metal by about 10 meV per Pd atom) and fcc Ag.", "Our list of phases has no other structure of this formula, so none was compared."], "values": {"formation_energy_eV_per_atom": -0.489, "energy_above_hull_meV_per_atom": 43, "cohesive_energy_eV_per_atom": 3.26, "band_gap_eV": 0.0, "states_at_fermi_level_per_eV_per_atom": 0.38, "unenhanced_sommerfeld_coefficient_mJ_per_K2_per_mol_of_atoms": 0.89, "density_g_per_cm3": 4.16, "volume_Å3_per_atom": 27.43, "magnetic_order": "none", "dimensions_of_bonding": 3, "is_polar": true, "nearest_neighbours_Å": {"Pd–Ag": 2.82, "Pd–Pd": 2.83, "Ca–Pd": 2.91, "Ca–Ag": 3.08}, "neighbours": {"Ca1": "4 Pd (3 at 3.02 and 1 at 3.11 Å), 1 Ag at 3.14 Å and 2 Ca at 3.58 Å", "Ca2": "4 Pd (1 at 3.00, 2 at 3.02 and 1 at 3.04 Å) and 1 Ag at 3.21 Å", "Ca3 and Ca4": "3 Pd at 3.00 to 3.05 Å, 2 Ag at 3.08 to 3.16 Å and 7 Ca at 3.68 to 3.88 Å", "Ca5": "3 Pd (1 at 2.91, 1 at 2.94 and 1 at 3.01 Å), 2 Ag at 3.09 and 3.11 Å and 6 Ca at 3.58 to 3.93 Å", "Ca6": "4 Pd at 2.97 to 3.11 Å, 2 Ag at 3.14 and 3.15 Å and 3 Ca (2 at 3.68 and 1 at 3.73 Å)", "Pd1": "7 Ca at 2.91 to 3.11 Å", "Pd2": "2 Pd at 2.83 Å and 7 Ca at 2.94 to 3.02 Å", "Pd3": "1 Ag at 2.82 Å, 1 Pd at 2.83 Å and 7 Ca at 3.00 to 3.11 Å", "Ag1": "7 Ca at 3.09 to 3.21 Å", "Ag2": "2 Pd at 2.82 Å and 7 Ca at 3.08 to 3.15 Å"}, "shortest_distances_of_other_pairs_Å": {"Ag–Ag": 3.83}, "lowest_mixture_of_other_formulas": [{"formula": "Ca3Pd2", "space_group": "R-3", "share_of_atoms": 0.714, "formation_energy_eV_per_atom": -0.621, "structure_is_from": "the Materials Project"}, {"formula": "CaAg", "space_group": "Cmcm", "share_of_atoms": 0.286, "formation_energy_eV_per_atom": -0.306, "structure_is_from": "the Materials Project"}], "energy_above_that_mixture_meV_per_atom": 43}, "structure": {"cell": {"a": 11.646, "b": 8.964, "c": 7.807, "beta": 109.57}, "sites": [["Ca", "2a", 0, 0, 0], ["Ca", "2a", 0.0049, 0, 0.5103], ["Ca", "2a", 0.4886, 0, 0.9906], ["Ca", "2a", 0.4943, 0, 0.5097], ["Ca", "4b", 0.2633, 0.2358, 0.1401], ["Ca", "4b", 0.2769, 0.2399, 0.6434], ["Pd", "2a", 0.2167, 0, 0.3645], ["Pd", "2a", 0.2132, 0, 0.863], ["Pd", "4b", 0.0566, 0.2511, 0.7831], ["Ag", "2a", 0.7125, 0, 0.3578], ["Ag", "2a", 0.7136, 0, 0.8677]], "relaxed_in": "r²SCAN", "before_relaxation": {"source": "a calculated one from the Alexandria database", "space_group": "Cm", "cell": {"a": 11.687, "b": 8.984, "c": 7.878, "beta": 109.72}, "sites": [["Ca", "2a", 0, 0, 0], ["Ca", "2a", 0.0026, 0, 0.5092], ["Ca", "2a", 0.4885, 0, 0.9904], ["Ca", "2a", 0.4913, 0, 0.5079], ["Ca", "4b", 0.2648, 0.2368, 0.1395], ["Ca", "4b", 0.275, 0.239, 0.6409], ["Pd", "2a", 0.2134, 0, 0.3602], ["Pd", "2a", 0.2143, 0, 0.8639], ["Pd", "4b", 0.0536, 0.2508, 0.7811], ["Ag", "2a", 0.7099, 0, 0.3574], ["Ag", "2a", 0.7148, 0, 0.8657]]}}, "notes_on_the_results": {"notes": ["No lower state came from starting with parallel spins."]}, "run_times": {"relaxation_and_ground_state": ["The learned potential PET-MAD, first guess at the structure, which DFT may not use (14 atoms): 14 s on 4 vCPUs (AMD EPYC).", "r²SCAN single point (14 atoms, 3×3×3 k-mesh, spin-polarised): 2.0 min on 4 vCPUs (Intel Xeon).", "r²SCAN single point, 4 runs (14 atoms): from 12 s to 32 s (both of those: 105 k-points, spin-polarised, light settings) on 16 vCPUs, summing to 77 s.", "r²SCAN relaxation (14 atoms, 100 k-points, 4 steps): 15 s on 16 vCPUs (AMD EPYC).", "r²SCAN single point with band energies (14 atoms, 147 k-points, bands at 172 k-points): 91 s on 16 vCPUs (Intel Xeon).", "Together these used 58 vCPU-minutes."]}}